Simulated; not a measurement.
{"formula": "SbF3", "space_group": "P2_12_12_1", "property": "band gap", "method": {"name": "HSE06, without phonons or spin–orbit coupling, but for the values that name the coupling", "program": "dft"}, "notes": ["The change that spin–orbit coupling makes to the gap is from HSE06 made self-consistent with it.", "Coordinates of k are in the reciprocal axes of the conventional cell."], "values": {"band_gap_eV": 6.06, "gap_type": "direct", "valence_top_at": "Γ", "conduction_bottom_at": "Γ", "least_direct_gap_eV": 6.06, "band_gap_with_spin_orbit_eV": 6.0, "least_direct_gap_with_spin_orbit_eV": 6.0}, "measured": ["Measured on SbF3 (Ama2): optical gap 4.3 eV (UV-vis-NIR absorption edge)."], "structure": {"cell": {"a": 4.503, "b": 7.565, "c": 7.622}, "sites": [["Sb", "4a", 0.1063, 0.236, 0.2426], ["F", "4a", 0.1439, 0.8394, 0.0761], ["F", "4a", 0.1904, 0.4964, 0.1889], ["F", "4a", 0.2641, 0.229, 0.91]], "relaxed_in": "r²SCAN", "starting_structure": "a calculated one from the Open Quantum Materials Database"}, "ground_state": {"method": "r²SCAN", "program": "dft", "energy_above_hull_meV_per_atom": 5, "band_gap_eV": 5.24, "band_gap_with_spin_orbit_eV": 5.18, "magnetic_order": "none"}, "notes_on_the_results": {"notes": ["The valence bands are as high at a point near k = (0.23, 0, 0.03), to within 0.01 eV.", "The remaining notes are on the crystal's structure and ground state.", "The crystal lies 5 meV per atom above another structure of this formula, a measured one (COD 1527327) in space group Ama2, made of separate SbF₃ molecules."], "on_the_method": {"known_error": "In our tests on 19 halides to which it gave over 6 eV, HSE06 was 2 eV narrower than the measured gap on average."}}, "run_times": {"this_property": ["HSE06 single point with band energies, 2 runs (16 atoms): 11 s (16 k-points, bands at 1 k-point) and 35 s (36 k-points, bands at 7 k-points) on 16 vCPUs.", "HSE06+SOC single point with band energies (16 atoms, 16 k-points, bands at 1 k-point): 82 s on 16 vCPUs (AMD EPYC).", "Together these used 34 vCPU-minutes."]}}